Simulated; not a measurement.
{"formula": "BaMo2O2(P2O7)2", "space_group": "P2_1/c", "property": "effective masses", "method": {"name": "r²SCAN+U without spin–orbit coupling or phonons, as the bare bands' conductivity masses, averaged over each edge's carriers at 300 K", "program": "The DFT code and BoltzTraP2 26.3.1"}, "notes": ["A carrier's mass is the harmonic mean over directions.", "The distance to the next band is the least at one k-point, among the states within 0.1 eV of the edge.", "The moments are held in their order, which a real crystal may have lost at 300 K. Another order, even of nearly the same energy, can halve or double a heavy mass.", "Values are capped at 50 mₑ. A heavier mass is only rough, and the interpolation's noise can make it far too light.", "These masses can depend strongly on the U, and with the same U two codes differed by a quarter in one of our tests. Real carriers in such a crystal may hop as small polarons, which are left out.", "Coordinates of k are in the reciprocal axes of the conventional cell.", "The remaining notes are on the crystal's structure and ground state.", "The gap in r²SCAN+U may be too narrow, but a U on Mo or W can also open a gap in a crystal that is really a metal.", "r²SCAN+U can choose the wrong magnetic order, or give one to a crystal that really has none.", "A U can give moments to a compound with one d electron that really has none, as it does the metal SrVO₃, and VO₂, whose ions really pair."], "caution": "Some of these results are doubtful; see the notes after them.", "values": {"electron_mass_mₑ": "over 50", "electron_masses_by_direction_mₑ": {"along b": 44, "at 3° from a": "over 50", "at 3° from the normal to the ab plane": "over 50"}, "electron_density_of_states_mass_mₑ": 23, "effective_density_of_conduction_states_at_300_K_per_cm3": 2.7e+21, "conduction_bottom_at": "zone-boundary point k = (0.5, 0, 0)", "distance_to_the_next_conduction_band_of_its_spin_eV": 0.0, "hole_mass_mₑ": 44, "hole_masses_by_direction_mₑ": {"along c": 21, "along b": "over 50", "normal to the bc plane": "over 50"}, "hole_density_of_states_mass_mₑ": 18, "effective_density_of_valence_states_at_300_K_per_cm3": 1.9e+21, "valence_top_at": "zone-boundary point k = (0, 0, 0.5)", "distance_to_the_next_valence_band_of_its_spin_eV": 0.0}, "structure": {"cell": {"a": 8.039, "b": 7.931, "c": 12.33, "beta": 128.98}, "sites": [["Ba", "2a", 0, 0, 0], ["Mo", "4e", 0.3845, 0.2226, 0.8386], ["P", "4e", 0.0355, 0.6022, 0.2108], ["P", "4e", 0.3455, 0.091, 0.567], ["O", "4e", 0.0889, 0.1437, 0.2361], ["O", "4e", 0.1114, 0.7484, 0.178], ["O", "4e", 0.139, -0.001, 0.4356], ["O", "4e", 0.2052, 0.0279, 0.8113], ["O", "4e", 0.2782, 0.1939, 0.6391], ["O", "4e", 0.3806, 0.6235, 0.5803], ["O", "4e", 0.4245, 0.2118, 0.5124], ["O", "4e", 0.4954, 0.0445, 0.3366]], "relaxed_in": "r²SCAN+U (U = 2.7 eV on Mo)", "starting_structure": "a calculated one from the Materials Project"}, "ground_state": {"method": "r²SCAN+U", "program": "dft", "energy_above_hull_meV_per_atom": 0, "magnetic_order": "antiferromagnetic"}, "notes_on_the_results": {"notes": ["The conduction band comes within 0.02 eV of its bottom at the zone-boundary point k = (0, 0, 0.5) too.", "Electrons, whose edge lies at the zone-boundary point k = (0.5, 0, 0): 44.1 mₑ along b, 88 at 3° from a and 120 at 3° from the normal to the ab plane, with a harmonic mean of 71. Their band comes within 0.02 eV of that edge at the zone-boundary point k = (0, 0, 0.5), where the gap counts as direct. Their density-of-states mass, with all bands and valleys, is 22.5 mₑ. At the edge's own wavevector, the next band of its spin lies 0.06 eV higher. Among the states within 0.1 eV of the edge, that vertical distance falls to zero.", "Holes, whose edge lies at the zone-boundary point k = (0, 0, 0.5): 21.3 mₑ along c, 52 along b and 560 normal to the bc plane, with a harmonic mean of 44.1. Their density-of-states mass, with all bands and valleys, is 17.8 mₑ. At the edge's own wavevector, the next band of its spin lies 0.04 eV lower. Among the states within 0.1 eV of the edge, that vertical distance falls to zero.", "HSE06 puts the conduction bottom near k = (0.33, 0.25, −0.5), so the electrons' masses may differ from these.", "HSE06 puts the valence top near k = (0.33, 0.25, −0.5), so the holes' masses may differ from these.", "The remaining notes are on the crystal's structure and ground state.", "Another structure of this formula, a measured one (COD 1001448) in space group P2_1/c too but with its atoms arranged differently, lies 6 meV per atom above the crystal."], "on_the_method": {"known_error": "We have no test on magnets or on bands as narrow as its electrons' and holes', whose masses depend strongly on the functional and the U, and whose real carriers often hop as small polarons."}}, "run_times": {"this_property": ["r²SCAN+U single point with band energies, 5 runs (46 atoms, 72 k-points, spin-polarised): from 91 s (bands at 2 k-points) to 6.0 min (bands at 320 k-points) on 16 vCPUs (AMD EPYC), summing to 19 min.", "BoltzTraP2, band interpolation and Boltzmann transport (46 atoms, 12 bands, 127 irreducible k-points): 4 s on 4 vCPUs (Intel Xeon).", "Together these used 5.1 vCPU-hours."]}}